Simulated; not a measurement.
{"formula": "TiO2", "space_group": "I4_1/amd", "property": "surface energy and band edges", "of": {"face": "(1 0 0)", "termination": "TiO2, with TiO2 at 1.89 Å beneath it as cut"}, "method": {"name": "r²SCAN on a slab, with HSE06 for the band edges that are marked so", "program": "dft", "known_error": "In our tests on ten faces, ionisation energies were on average 0.4 eV off in HSE06 and 0.8 in r²SCAN, and up to 1.1 and 1.7 too low (MgO), and seven faces' affinities 0.3 and 0.4 eV off on average, and up to 0.9 and 1.2; the surface energy is untested."}, "notes": ["The band edges are the crystal's own, and leave out the face's states in the gap.", "The cut breaks 11.0 Ti–O (1.93 Å) bonds per nm², for the two new faces together.", "The slab is bare and stoichiometric. A learned potential (PET-OMat) chose its cut and starting positions, from which r²SCAN relaxed it, with its middle held. A reconstruction may have been missed.", "The remaining notes are on the crystal's structure and ground state.", "The gap in r²SCAN is typically 20 to 30% too narrow, by our tests."], "caution": "Some of these results are doubtful; see the notes after them.", "values": {"surface_energy_J_per_m2": 0.83, "ionisation_energy_eV": 7.52, "electron_affinity_eV": 4.99, "ionisation_energy_hse06_eV": 8.25, "electron_affinity_hse06_eV": 4.61, "gap_at_face_eV": 2.31, "filled_surface_states_above_valence_top_eV": 0.22, "tensile_surface_stress_averaged_over_directions_N_per_m": 2.2, "outer_atoms_move_out_from_slab_middle_A": {"Ti": -0.12, "O": {"least": 0.01, "greatest": 0.22}}}, "measured": ["Measured on TiO2 (anatase, I41/amd): electron affinity 3.9 eV.", "Measured on TiO2 (anatase, I41/amd): ionisation energy 7.3 eV (valence band maximum relative to vacuum).", "Measured on TiO2 (anatase, I41/amd): mean surface energy 0.74 J/m² (anhydrous surface).", "Measured on TiO2 (anatase, I41/amd): mean surface energy 0.7 J/m²."], "structure": {"origin_choice": 2, "cell": {"a": 3.778, "c": 9.584}, "sites": [["Ti", "4a", 0, 0.75, 0.125], ["O", "8e", 0, 0.25, 0.0823]], "relaxed_in": "r²SCAN", "starting_structure": "a measured one from the Crystallography Open Database", "slab": {"atoms": 54, "thickness_A": 17.0, "surface_cell": {"a": 3.78, "b": 9.58, "gamma": 90.0}}}, "ground_state": {"method": "r²SCAN", "program": "dft", "energy_above_hull_meV_per_atom": 0, "magnetic_order": "none"}, "notes_on_the_results": {"notes": ["The surface stress isn't converged with thickness: a thinner slab gives 1.5 N/m."]}, "run_times": {"this_property": ["The learned potential PET-OMat, first guess at the structure, which DFT may not use (6 atoms): 10 s on 4 vCPUs (AMD EPYC).", "The learned potential PET-OMat, screening and relaxations of candidate slabs, 3 runs (at most 128 atoms): from 39 s (1 face) to 2.1 min (12 faces) on 16 vCPUs (Intel Xeon), summing to 3.5 min.", "r²SCAN relaxation in a fixed cell, 6 runs (cell with vacuum): from 11 s (30 atoms, 25 k-points, 2 steps) to 66 s (24 atoms, 15 k-points, 8 steps) on 16 vCPUs, summing to 4.4 min.", "r²SCAN single point, 4 runs (cell with vacuum): from 7 s (24 atoms, 24 k-points) to 17 s (54 atoms, 18 k-points) on 16 vCPUs (AMD EPYC), summing to 42 s.", "r²SCAN single point, 8 runs: from 4 s (6 atoms, 6×6×6 k-mesh) to 57 s (36 atoms, 18 k-points, cell with vacuum) on 4 vCPUs, summing to 3.2 min.", "r²SCAN single point with band energies, 3 runs (cell with vacuum): from 32 s (54 atoms, 18 k-points, bands at 21 k-points) to 58 s (36 atoms, 24 k-points, bands at 46 k-points) on 16 vCPUs, summing to 2.1 min.", "r²SCAN single point with band energies (6 atoms, 147 k-points, bands at 1 k-point): 3 s on 4 vCPUs (Intel Xeon).", "HSE06 single point with band energies (6 atoms, 147 k-points, bands at 3 k-points): 5.0 min on 16 vCPUs (AMD EPYC).", "HSE06 single point, 3 runs (cell with vacuum): from 37 s (18 atoms, 16 k-points) to 5.0 min (36 atoms, 8 k-points) on 16 vCPUs (AMD EPYC), summing to 6.9 min.", "Together these used 6.2 vCPU-hours.", "These runs were for 3 cuts of its faces together."]}}